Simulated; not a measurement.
{"formula": "UO2", "space_group": "Fm-3m", "property": "the gap in a hybrid made for molecules, with unscreened exchange at long range", "method": {"name": "a long-range corrected hybrid, starting from the crystal as relaxed in r²SCAN+U (U = 1 eV on uranium)", "program": "dft", "settings": {"hybrid": "CAM-B3LYP"}, "run_in": "CAM-B3LYP", "as_run": ["The DFT code calculated the crystal as relaxed in r²SCAN+U, with no atom moved and in its magnetic order, in CAM-B3LYP, which has 19% exact exchange at short range and 65% at long range, with parameters fitted to molecules."], "in_general": "CAM-B3LYP (Yanai et al., 2004) and LC-ωPBE (Vydrov and Scuseria, 2006) lack a crystal's screening. Spin–orbit coupling and zero-point motion are left out. Allowing for those, in our tests CAM-B3LYP's gaps were 1 to 3 eV too wide in semiconductors and main-group oxides, and LC-ωPBE's 4 to 5, reaching 5 and 7 with partly filled d shells. CAM-B3LYP was within about 1 eV in alkali halides and alkaline-earth fluorides. The DFT code gives the levels and the moments. Our own scripts find the band edges, taking levels between the k-mesh's points from a like hybrid of shorter range."}, "notes": ["The DFT code calculated the crystal as relaxed in r²SCAN+U, with no atom moved and in its magnetic order, in CAM-B3LYP, which has 19% exact exchange at short range and 65% at long range, with parameters fitted to molecules."], "structure": {"cell": {"a": 5.486}, "sites": [["U", "4a", 0, 0, 0], ["O", "8c", 0.25, 0.25, 0.25]], "relaxed_in": "r²SCAN+U (U = 1 eV on uranium)", "starting_structure": "a measured one from the Crystallography Open Database"}, "values": {"band_gap_by_CAM-B3LYP_in_eV": 6.05}, "notes_on_the_results": {"notes": ["Band gap (CAM-B3LYP): 6.05 eV, direct. That is in the zone of the magnetic cell, which is twice as large as the crystal's primitive cell and folds its bands. r²SCAN+U's own gap is 1.21 eV, and its least direct gap is 1.26 eV.", "Moments in CAM-B3LYP: U 1.72 (1.70 before) μB, with a net moment of 0.00 μB per formula unit."]}, "run_times": {"this_calculation": ["CAM-B3LYP single point, 2 runs (6 atoms, 100 k-points, spin-polarised): 1.9 to 3.6 min each on 16 vCPUs (AMD EPYC).", "The DFT code, double-range-separated hybrid single point with band energies, 2 runs (6 atoms, 100 k-points, bands at 5 k-points, spin-polarised): 2.9 to 3.2 min each on 16 vCPUs (AMD EPYC).", "PBEsol+U single point, 2 runs (6 atoms, 32 k-points, spin-polarised): 2 to 5 s each on 4 vCPUs (AMD EPYC).", "PBEsol+U search for the lowest filling of the orbitals (6 atoms, 32 k-points, spin-polarised, light settings): 10 s on 4 vCPUs (AMD EPYC).", "Together these used 3.1 vCPU-hours."]}}